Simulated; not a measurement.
{"formula": "NaIr(SO4)2", "space_group": "C2/m", "property": "relaxed structure and formation energy", "method": {"name": "r²SCAN", "program": "dft", "known_error": "On oxides and halides in our tests, it missed measured formation enthalpies by 0.07 eV per atom and volumes by 1% on average. Its competing phases and elements may have used any of our builds. Put on one zero, their energies agreed within 0.13 meV per atom in nine of ten, but about one magnetic run in fifty ended in another state."}, "notes": ["A learned potential took the relaxation's first steps, and DFT finished it. No distortion of lower symmetry was looked for, except any that an order of spins or orbitals brings, so the crystal may be unstable against one.", "The values with spin–orbit coupling rest on a further run, with no atom moved. All the others leave it out.", "The hull is built from a list of measured and predicted phases of these elements, in the same method. Most of those were relaxed by a learned potential and then loosely by DFT, which in a few left the potential's cell as it was.", "In our tests the cohesive energies of 22 transition metals missed by 0.4 eV per atom on average, and a compound carries its elements' errors in proportion.", "A label such as O1 counts that element's sites, in the structure's order.", "Through its 6 O, Na shares edges with 2 Ir, and corners with 6 S. Through its 6 O, Ir shares edges with 2 Na, and corners with 6 S. Through its 4 O, S shares corners with 3 Na and 3 Ir.", "The formation energy is relative to bcc Na, fcc Ir, orthorhombic S₈ and O₂ molecules.", "Our list of phases has no other structure of this formula, so none was compared.", "In our tests on compounds of Rh, Ir, Pd, Pt or Au with oxygen or a halogen, the gap in r²SCAN was typically 30 to 50% narrower than HSE06's, which may itself be too wide."], "structure": {"cell": {"a": 7.971, "b": 5.18, "c": 7.118, "beta": 91.95}, "sites": [["Na", "2a", 0, 0, 0], ["Ir", "2c", 0, 0, 0.5], ["S", "4i", 0.3615, 0, 0.7176], ["O", "4i", 0.2541, 0, 0.5435], ["O", "4i", 0.2769, 0, 0.8925], ["O", "8j", 0.0263, 0.2652, 0.2878]], "relaxed_in": "r²SCAN", "before_relaxation": {"source": "a calculated one, made by putting other elements into a structure from the Materials Project or the Crystallography Open Database and relaxing it with the learned potential PET-OMat", "space_group": "C2/m", "cell": {"a": 8.15, "b": 5.206, "c": 7.326, "beta": 91.5}, "sites": [["Na", "2a", 0, 0, 0], ["Ir", "2c", 0, 0, 0.5], ["S", "4i", 0.3561, 0, 0.7142], ["O", "4i", 0.2503, 0, 0.5449], ["O", "4i", 0.2735, 0, 0.8864], ["O", "8j", 0.033, 0.2638, 0.2914]]}}, "values": {"formation_energy_eV_per_atom": -1.382, "energy_above_hull_meV_per_atom": 0, "cohesive_energy_eV_per_atom": 4.45, "band_gap_eV": 2.26, "gap_is_direct": true, "least_direct_gap_eV": 2.26, "density_g_per_cm3": 4.61, "volume_Å3_per_atom": 12.24, "magnetic_order": "none", "formation_energy_with_spin_orbit_eV_per_atom": -1.39, "band_gap_with_spin_orbit_eV": 2.22, "least_direct_gap_with_spin_orbit_eV": 2.22, "dimensions_of_bonding": 3, "is_polar": false, "nearest_neighbours_Å": {"S–O": 1.44, "Ir–O": 2.04, "Na–O": 2.36}, "neighbours": {"Na": "6 O (2 at 2.36 and 4 at 2.47 Å) [4 more O at 3.22 Å]", "Ir": "6 O (2 at 2.04 and 4 at 2.06 Å) [IrO₆ octahedron, angles 84 to 96°]", "S": "4 O (1 at 1.44, 1 at 1.48 and 2 at 1.51 Å)", "O1": "1 S at 1.48 Å and 1 Ir at 2.04 Å (S–O–Ir 132°)", "O2": "1 S at 1.44 Å and 1 Na at 2.36 Å", "O3": "1 S at 1.51 Å, 1 Ir at 2.06 Å (S–O–Ir 129°) and 1 Na at 2.47 Å"}, "shortest_distances_of_other_pairs_Å": {"Na–Ir": 3.56}, "lowest_mixture_of_other_formulas": [{"formula": "Na2S2O7", "space_group": "P-1", "share_of_atoms": 0.458, "formation_energy_eV_per_atom": -1.748, "structure_is_from": "the Materials Project"}, {"formula": "Ir2(SO4)3", "space_group": "R-3", "share_of_atoms": 0.453, "formation_energy_eV_per_atom": -1.094, "structure_is_by_analogy": true}, {"formula": "IrO2", "space_group": "P4_2/mnm", "share_of_atoms": 0.083, "formation_energy_eV_per_atom": -0.949, "structure_is_from": "the Materials Project"}, {"formula": "Ir2S3", "space_group": "Pbcn", "share_of_atoms": 0.006, "formation_energy_eV_per_atom": -0.505, "structure_is_from": "the Materials Project"}], "energy_above_that_mixture_meV_per_atom": -3}, "notes_on_the_results": {"notes": ["The relaxed crystal is itself among the listed phases, one built by analogy with a form of NaRhS₂O₈.", "No moments survive from a start with parallel spins.", "The band gap is direct, at the zone-boundary point k = (0.5, 0.5, −0.5). Here k is in the reciprocal axes of the conventional cell."]}, "run_times": {"relaxation_and_ground_state": ["The learned potential PET-MAD, first guess at the structure, which DFT may not use (12 atoms): 16 s on 4 vCPUs (AMD EPYC).", "r²SCAN single point, 3 runs (12 atoms): from 9 s (48 k-points) to 28 s (288 k-points) on 4 vCPUs (Intel Xeon), summing to 59 s.", "r²SCAN relaxation (12 atoms, 60 k-points, 6 steps): 17 s on 4 vCPUs (Intel Xeon).", "r²SCAN single point with band energies (12 atoms, 60 k-points, bands at 126 k-points): 14 s on 16 vCPUs (Intel Xeon).", "r²SCAN single point with band energies (12 atoms, 60 k-points, bands at 55 k-points): 19 s on 4 vCPUs (Intel Xeon).", "r²SCAN+SOC single point with band energies (12 atoms, 48 k-points, bands at 10 k-points): 8 s on 16 vCPUs (Intel Xeon).", "Together these used 13 vCPU-minutes."]}}